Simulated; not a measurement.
{"formula": "PdPtCuGa", "space_group": "F-43m", "property": "orbital make-up of the electronic states", "method": {"name": "r²SCAN, with Löwdin's projections of the states", "program": "our DFT code", "known_error": "In our tests on 61 crystals, our DFT code and VASP agreed within 0.05 eV on a centre and 1 point on a share nine times in ten, but another choice of orbitals often changes a share by 10 to 60% of itself, and typically moves a centre by 0.1 eV, or by 0.3 for an early metal's d and 0.7 for a metal's p."}, "notes": ["Our DFT code projects the states on free atoms' orbitals, made orthogonal by Löwdin's method, and our own script averages over energy, so counts and shares are approximate.", "A shell's centre is the mean energy of the middle 80% of its filled states, over all its element's atoms, and its marks are the means around their 10% and 90% points. Its count includes its share of the bonds, so a formally empty shell has one too.", "Energies are from the Fermi level, and states are counted down to −12 eV, or −17 for Ga 4s and Ga 4p. A shell may have gaps between its marks, so its centre is a mean and needn't be a level. Weight in a distant band can pull a mark far out, and the centre too.", "Densities of states are of both spins, and are converged to about 5%, except beside narrow peaks and in dips. Those at the Fermi level are averaged over about 0.1 eV, so beside a steep edge they take in its tail.", "The rest of the states lies in shells that aren't named, such as most elements' outer s, or in no orbital, as between the atoms. Most metals' empty p shells aren't projected on, so their neighbours' counts and shares take in part of that weight.", "These states are calculated without spin–orbit coupling, which would split Pt 5d."], "values": {"filled_shells": {"Pd 4d": {"electrons_per_atom": 9.4, "centre_eV": -3.46, "lower_mark_eV": -5.6, "upper_mark_eV": -1.5}, "Pt 5d": {"electrons_per_atom": 9.1, "centre_eV": -3.74, "lower_mark_eV": -5.7, "upper_mark_eV": -1.5}, "Cu 3d": {"electrons_per_atom": 9.8, "centre_eV": -2.66, "lower_mark_eV": -4.5, "upper_mark_eV": -1.5}, "Ga 4s": {"electrons_per_atom": 1.2, "centre_eV": -7.69, "lower_mark_eV": -9.6, "upper_mark_eV": -2.4}, "Ga 4p": {"electrons_per_atom": 2.3, "centre_eV": -4.51, "lower_mark_eV": -7.1, "upper_mark_eV": -1.0}}, "states_at_the_fermi_level_per_eV_per_atom": 0.4, "mean_states_per_eV_per_atom_in_ranges_from_the_fermi_level": {"−1.5 to 0 eV": 0.55, "−0.3 to 0 eV": 0.39, "0 to 0.3 eV": 0.38, "0 to 1.5 eV": 0.32}, "shares_at_the_fermi_level_percent": {"Ga 4p": 26, "Pt 5d": 23, "Pd 4d": 22, "Cu 3d": 7, "Ga 4s": 4, "the rest": 18}, "states_at_the_fermi_level_per_eV_per_atom_of_its_element": {"Pd 4d": 0.35, "Pt 5d": 0.37, "Cu 3d": 0.12, "Ga 4s": 0.06, "Ga 4p": 0.42}}, "structure": {"cell": {"a": 6.045}, "sites": [["Pd", "4a", 0, 0, 0], ["Pt", "4b", 0.5, 0.5, 0.5], ["Cu", "4c", 0.25, 0.25, 0.25], ["Ga", "4d", 0.75, 0.75, 0.75]], "relaxed_in": "r²SCAN", "starting_structure": "a calculated one from the Alexandria database"}, "ground_state": {"method": "r²SCAN", "program": "our DFT code", "energy_above_hull_meV_per_atom": 24, "magnetic_order": "none"}, "notes_on_the_results": {"notes": ["Within 1.5 eV of the Fermi level the density of states, per eV and atom and averaged over about 0.1 eV, is highest (2.02) at the lower end of that range. Within 1.5 eV of the Fermi level it is lowest (0.19) at −0.75 eV.", "The remaining notes are on the crystal's structure and ground state.", "The crystal lies 24 meV per atom above another structure of this formula, one from our own calculations in space group I-4m2."]}, "run_times": {"this_property": ["Our DFT code, r²SCAN single point with density of states (4 atoms, 10×10×10 k-mesh, 19×19×19 k-mesh for the density of states): 28 s on 4 vCPUs (Intel Xeon)."]}}